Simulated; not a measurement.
{"formula": "Tl2OsCl6", "space_group": "I4/mmm", "property": "lattice thermal conductivity", "of": {"temperature_K": 300}, "method": {"name": "harmonic phonons by finite displacements in r²SCAN+rVV10", "program": "The DFT code for the forces and phonopy 4.13 for the interpolation, with our own scripts for the force constants and sums"}, "notes": ["Wavevectors q are in the reciprocal axes of the conventional cell.", "The vibrations are calculated without spin–orbit coupling, which can shift them with such heavy atoms.", "The remaining notes are on the crystal's structure and ground state.", "Without a U, the gap in r²SCAN+rVV10 of a compound with moments on an open d shell can be several times too narrow.", "With spin–orbit coupling a gap in r²SCAN+rVV10 is usually too narrow, so it needn't be nearer the real one than the gap without.", "The magnetic orders were compared without spin–orbit coupling, which is strong on Os, and can change which is lowest.", "r²SCAN+rVV10 can choose the wrong magnetic order, or give one to a crystal that really has none."], "caution": "Some of these results are doubtful; see the notes after them.", "values": {"conductivity_W_per_m_K": null}, "structure": {"cell": {"a": 7.013, "c": 9.247}, "sites": [["Tl", "4d", 0, 0.5, 0.25], ["Os", "2a", 0, 0, 0], ["Cl", "4e", 0, 0, 0.2488], ["Cl", "8h", 0.2369, 0.2369, 0]], "relaxed_in": "r²SCAN+rVV10", "starting_structure": "a calculated one, made by putting other elements into a structure from the Materials Project or the Crystallography Open Database and relaxing it with the learned potential PET-OMat"}, "ground_state": {"method": "r²SCAN+rVV10", "program": "dft", "energy_above_hull_meV_per_atom": 0, "magnetic_order": "antiferromagnetic", "kind_of_order_is_decided_in_this_method": false}, "notes_on_the_results": {"notes": ["No conductivity was calculated, since the Boltzmann equation needs every phonon to be real.", "Harmonic force constants are symmetric, but those from this crystal's frozen waves depart from that by up to 0.44 eV/Å², where under 0.01 is usual. So the waves' forces are unsound, perhaps because the electrons didn't keep one state as the atoms moved, and they don't show whether the crystal would distort. None of the spectrum's numbers counts as a value.", "There are imaginary modes at 3 of the 4 wavevectors that were calculated. The lowest calculated mode is 220i cm⁻¹ at q = (1/2, 1/2, 0). It has 100% of its kinetic energy on Cl. Cl moves furthest.", "In a magnet with a gap, an imaginary mode of over half the spectrum's highest frequency may mean that the electrons' calculated state is itself unstable, or nearly so, to another order of charges or orbitals. Its size may then be far off, and it needn't show that the real crystal distorts.", "The remaining notes are on the crystal's structure and ground state.", "The crystal's relaxation began in space group Fm-3m with 9 atoms in the primitive cell, and didn't keep that symmetry.", "The magnetic order is undecided, since the states that were compared may fill their orbitals differently.", "Against the structure on which the magnetic orders were first compared, the lowest one's relaxation strains the crystal by up to 4.3% and shifts atoms by up to 0.08 Å."], "on_the_method": {"known_error": "This calculation's forces are unsound, so the errors that the method had in our tests don't apply to it."}}, "run_times": {"this_property": ["r²SCAN+rVV10 single point, 26 runs (spin-polarised): from 13 s (18 atoms, 108 k-points) to 7.0 min (36 atoms, 54 k-points) on 16 vCPUs, summing to 88 min.", "PBEsol+U single point, 5 runs (18 atoms, spin-polarised): from 9 s (18 k-points, light settings) to 26 s (128 k-points) on 4 vCPUs (Intel Xeon), summing to 73 s.", "PBEsol+U search for the lowest filling of the orbitals, 2 runs (18 atoms, 8 k-points, spin-polarised, light settings): 7 to 64 s each on 4 vCPUs (Intel Xeon).", "PBEsol+U relaxation, 2 runs (18 atoms, spin-polarised): 8 s (96 k-points, 2 steps) and 33 s (36 k-points, 7 steps) on 16 vCPUs.", "PBEsol+U single point with band energies, 2 runs (18 atoms, 96 k-points, spin-polarised): 15 s (bands at 39 k-points) and 33 s (bands at 17 k-points) on 16 vCPUs (Intel Xeon).", "PBEsol+U DFPT permittivity and Born charges with their ground state (18 atoms, 64 k-points, further k-points of its own for the field's response, spin-polarised): 90 s on 16 vCPUs (Intel Xeon).", "phonopy, phonon spectrum and thermal properties from given force constants (9 atoms): 2 s on 4 vCPUs (AMD EPYC).", "phonopy, phonon density of states from given force constants (9 atoms): 2 s on 4 vCPUs (AMD EPYC).", "Together these used 25 vCPU-hours."]}}